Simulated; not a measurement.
{"formula": "Na2UW2O10", "space_group": "P-1", "property": "effective masses", "method": {"name": "r²SCAN without spin–orbit coupling or phonons, as the bare bands' conductivity masses, averaged over each edge's carriers at 300 K", "program": "The DFT code and BoltzTraP2 26.3.1"}, "notes": ["A carrier's mass is the harmonic mean over directions.", "The distance to the next band is the least at one k-point, among the states within 0.1 eV of the edge.", "Values are capped at 50 mₑ. A heavier mass is only rough, and the interpolation's noise can make it far too light.", "In reality an actinide's 5f bands are much changed by spin–orbit coupling and by correlation, which are left out, so the figures for any edge that is made of them are only a rough guide.", "Coordinates of k are in the reciprocal axes of the conventional cell.", "The remaining notes are on the crystal's structure and ground state.", "Where empty 5f levels set the gap, that in r²SCAN can be far narrower than a hybrid functional's, and we haven't tested it against measurement.", "With spin–orbit coupling a gap in r²SCAN is usually too narrow, so it needn't be nearer the real one than the gap without."], "caution": "Some of these results are doubtful; see the notes after them.", "values": {"electron_mass_mₑ": 19, "electron_masses_by_direction_mₑ": {"along b": 6.8, "along c": "over 50", "normal to the bc plane": "over 50"}, "electron_density_of_states_mass_mₑ": 20, "effective_density_of_conduction_states_at_300_K_per_cm3": 2.2e+21, "conduction_bottom_at": "zone-boundary point k = (0.5, 0, 0.5)", "distance_to_the_next_conduction_band_eV": 0.0, "hole_mass_mₑ": 3.9, "hole_masses_by_direction_mₑ": {"at 23° from the normal to the bc plane": 3.2, "at 5° from b": 4.2, "at 20° from the normal to the ab plane": 4.5}, "hole_density_of_states_mass_mₑ": 3.7, "effective_density_of_valence_states_at_300_K_per_cm3": 1.8e+20, "valence_top_at": "zone-boundary point k = (0, 0, 0.5)", "distance_to_the_next_valence_band_eV": 0.16}, "structure": {"cell": {"a": 6.654, "b": 7.554, "c": 8.495, "alpha": 89.95, "beta": 86.31, "gamma": 73.35}, "sites": [["Na", "2i", 0.0888, 0.1058, 0.2991], ["Na", "2i", 0.1029, 0.5944, 0.3038], ["U", "2i", 0.4944, 0.2506, 0.52], ["W", "2i", 0.3322, 0.0449, 0.8639], ["W", "2i", 0.3348, 0.5427, 0.8629], ["O", "2i", 0.0716, 0.1237, 0.8169], ["O", "2i", 0.0762, 0.593, 0.811], ["O", "2i", 0.2094, 0.322, 0.4994], ["O", "2i", 0.2187, 0.8222, 0.467], ["O", "2i", 0.3241, 0.0686, 0.0746], ["O", "2i", 0.3249, 0.5186, 0.0732], ["O", "2i", 0.3437, 0.7904, 0.8597], ["O", "2i", 0.4028, 0.2746, 0.8152], ["O", "2i", 0.4845, 0.9848, 0.6505], ["O", "2i", 0.4895, 0.5219, 0.6504]], "relaxed_in": "r²SCAN", "starting_structure": "a measured one from the Crystallography Open Database"}, "ground_state": {"method": "r²SCAN", "program": "dft", "energy_above_hull_meV_per_atom": 0, "magnetic_order": "none"}, "notes_on_the_results": {"notes": ["The conduction band comes within 0.02 eV of its bottom at the zone-boundary point k = (0, 0, 0.5) too.", "Electrons, whose edge lies at the zone-boundary point k = (0.5, 0, 0.5): 6.80 mₑ along b, 96 along c and over 3900 normal to the bc plane, with a harmonic mean of 19.0. Their band comes within 0.02 eV of that edge at the zone-boundary point k = (0, 0, 0.5), where the gap counts as direct. Their density-of-states mass, with all bands and valleys, is 19.7 mₑ. At the edge's own wavevector, the next band lies 0.04 eV higher. Among the states within 0.1 eV of the edge, that vertical distance falls to zero.", "The interpolation failed our checks on a uniform k-mesh of 144 points, so these masses are from one of 350, with any finer points near the band edges."], "on_the_method": {"known_error": "We have no test on bands as narrow as its electrons' and holes', whose masses depend strongly on the functional, and whose real carriers often hop as small polarons."}}, "run_times": {"this_property": ["r²SCAN single point with band energies, 13 runs (30 atoms, 24 k-points): from 17 s (bands at 1 k-point) to 2.3 min (bands at 320 k-points) on 16 vCPUs (AMD EPYC), summing to 15 min.", "BoltzTraP2, band interpolation and Boltzmann transport (30 atoms, 11 bands, 446 irreducible k-points): 8 s on 4 vCPUs (Intel Xeon).", "BoltzTraP2, band interpolation and Boltzmann transport (30 atoms, 11 bands, 1,715 irreducible k-points): 32 s on 32 vCPUs (AMD EPYC).", "Together these used 4.3 vCPU-hours."]}}